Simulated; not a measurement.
{"formula": "AgI", "space_group": "P6_3mc", "property": "relaxed structure and ground state", "method": {"name": "PBEsol", "program": "dft", "in_general": "The crystal is relaxed with density functional theory in a plane-wave PAW code, using PBEsol, a GGA functional, with spin. DFT starts from a learned potential's guess (PET-MAD or PET-OMat) where that lies near the starting structure, and from the starting structure too where the guess goes far. A few collinear magnetic orders are tried wherever a moment survives, and the relaxation keeps the starting symmetry unless such an order lowers it. All this is at 0 K, for perfectly ordered crystals, without zero-point energy, spin–orbit coupling, a Hubbard U or long-range dispersion forces.", "caveats": ["Spin–orbit coupling, which is left out, may narrow this gap. In our tests on 207 iodides, pooled over methods from PBE and r²SCAN to hybrids and G₀W₀, it took 0.2 eV off the gap in the median, and up to 0.5."]}, "structure": {"cell": {"a": 4.562, "c": 7.45}, "sites": [["Ag", "2b", "1/3", "2/3", 0], ["I", "2b", "1/3", "2/3", 0.3751]], "relaxed_in": "PBEsol", "starting_structure": "a measured one from the Crystallography Open Database", "before_relaxation": {"space_group": "P6_3mc", "cell": {"a": 4.59, "c": 7.52}, "sites": [["Ag", "2b", "1/3", "2/3", 0], ["I", "2b", "1/3", "2/3", 0.37]]}}, "values": {"volume_Å3_per_atom": 33.57, "density_g_per_cm3": 5.81, "formation_energy_eV_per_atom": -0.193, "band_gap_eV": 1.23, "least_direct_gap_eV": 1.23, "magnetic_order": "none"}, "measured": ["Measured at an unlisted temperature: a = 4.590 Å and c = 7.520 Å (Helmholz, The Journal of Chemical Physics, 1935; COD 1011025). Cells that old were often given in kX units, and so may be 0.2% too short. The relaxed volume is 2.1% smaller. In the measured cell, the relaxed fractional coordinates put every atom within 0.02 Å of its measured place."], "notes_on_the_results": {"notes": ["Relaxed AgI: space group P6_3mc, 4 atoms in the primitive cell, 33.57 Å³ per atom, 5.81 g/cm³", "Neighbours: Ag has 4 I at 2.79 Å [AgI₄ tetrahedron]. I has 4 Ag at 2.79 Å.", "Formation energy: −0.193 eV per atom, from fcc Ag (space group Fm-3m) and solid I₂ (space group Cmce).", "Magnetism: no moments. No lower state came from starting with parallel or opposed spins.", "Band gap (PBEsol): 1.23 eV, direct, at Γ. Spin–orbit coupling, which is left out, may narrow this gap. In our tests on 207 iodides, pooled over methods from PBE and r²SCAN to hybrids and G₀W₀, it took 0.2 eV off the gap in the median, and up to 0.5."]}, "run_times": {"this_calculation": ["The learned potential PET-MAD, first guess at the structure, which DFT may not use (4 atoms): 11 s on 4 vCPUs (AMD EPYC).", "PBEsol single point, 4 runs (4 atoms): from 2 s (75 k-points, light settings) to 8 s (75 k-points, spin-polarised) on 4 vCPUs, summing to 17 s.", "PBEsol relaxation (4 atoms, 75 k-points, 8 steps): 8 s on 4 vCPUs (AMD EPYC).", "PBEsol single point with band energies, 2 runs (4 atoms, 75 k-points): 2 s (bands at 3 k-points) and 12 s (bands at 60 k-points) on 4 vCPUs.", "Together these used 3.3 vCPU-minutes."]}}